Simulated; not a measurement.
{"formula": "Tb2Pd2Pb", "space_group": "P4/mbm", "property": "shifts of the vibrations at Γ with pressure", "method": {"name": "harmonic modes at Γ, from force constants by perturbation theory in r²SCAN, in cells with 2% less and more volume, with the shape and atoms relaxed", "program": "Our DFT code, with our own scripts for the modes and their slopes", "known_error": "In our only test on a metal, Sb, the slope was nearly twice the measured one, while in 14 insulators without moments, half of 62 measured slopes, all under 10 cm⁻¹ per GPa, were met within 0.4."}, "notes": ["A Grüneisen parameter is −d ln ν/d ln V, and a slope is that times the frequency over the bulk modulus, both at zero pressure and 0 K.", "Under 50 cm⁻¹ neither a Grüneisen parameter nor a slope counts as a value, since a small error in the forces can change them much.", "In our tests, two codes' Grüneisen parameters differed by up to 0.15 for lines above 170 cm⁻¹, and mostly by up to 0.4 for those from 90 to 150, and none under 90 was compared. For a line near 90 cm⁻¹ that pressure softens fast, they were −5.9 and −4.4.", "In our tests on 20 non-magnetic metals in r²SCAN, 1.5 times the k-points along each axis changed the highest line's Grüneisen parameter by 3% or less in 18, and by 10 and 14% in the other two.", "The k-points can move a metal's low modes far: in our tests a denser mesh raised one by half in one metal, and made a large imaginary one real in another.", "The vibrations are calculated without spin–orbit coupling, which can shift them with such heavy atoms.", "Our tests of these vibrations against measurement had no crystal with a partly filled 4f shell in the core.", "The remaining notes are on the crystal's structure and ground state.", "Tb is calculated as trivalent, with its 4f electrons held in the core, so their moment and levels are left out. Its PAW file is pslibrary's, regenerated with an added f projector that was set by agreement with VASP.", "The ground state's values with spin–orbit coupling are our DFT code's without it, plus the changes that VASP finds in r²SCAN, since our DFT code can't add it with our PAW files that hold 4f electrons in the core."], "caution": "Some of these results are doubtful; see the notes after them.", "values": {"highest_mode_slope_cm-1_per_GPa": 3.0, "highest_mode_gruneisen_parameter": 1.7, "least_gruneisen_parameter_of_modes_from_50_cm-1": 1.5, "modes": [{"frequency_cm-1": 49, "symmetry": "A1u", "allowed_in": "neither Raman nor infrared", "gruneisen_parameter": null, "slope_cm-1_per_GPa": null, "kinetic_energy_and_motion": "Pb 100%"}, {"frequency_cm-1": 56, "symmetry": "Eu", "allowed_in": "infrared", "gruneisen_parameter": 2.2, "slope_cm-1_per_GPa": 1.4, "kinetic_energy_and_motion": "Pb 53%, Tb 32%, Pd 15%"}, {"frequency_cm-1": 57, "symmetry": "A2u", "allowed_in": "infrared", "gruneisen_parameter": 1.5, "slope_cm-1_per_GPa": 0.9, "kinetic_energy_and_motion": "Pb 71%, Pd 18%"}, {"frequency_cm-1": 59, "symmetry": "B1g", "allowed_in": "Raman", "gruneisen_parameter": 2.2, "slope_cm-1_per_GPa": 1.4, "kinetic_energy_and_motion": "Tb 63%, Pd 37%"}, {"frequency_cm-1": 65, "symmetry": "A2g", "allowed_in": "neither Raman nor infrared", "gruneisen_parameter": 1.6, "slope_cm-1_per_GPa": 1.2, "kinetic_energy_and_motion": "Tb 71%, Pd 29%"}, {"frequency_cm-1": 72, "symmetry": "Eg", "allowed_in": "Raman", "gruneisen_parameter": 2.0, "slope_cm-1_per_GPa": 1.6, "kinetic_energy_and_motion": "Tb 72%, Pd 28%"}, {"frequency_cm-1": 73, "symmetry": "B1u", "allowed_in": "neither Raman nor infrared", "gruneisen_parameter": 2.5, "slope_cm-1_per_GPa": 2.0, "kinetic_energy_and_motion": "Tb 98%"}, {"frequency_cm-1": 80, "symmetry": "A1g", "allowed_in": "Raman", "gruneisen_parameter": 1.5, "slope_cm-1_per_GPa": 1.4, "kinetic_energy_and_motion": "Tb 88%"}, {"frequency_cm-1": 80, "symmetry": "Eu", "allowed_in": "infrared", "gruneisen_parameter": 1.8, "slope_cm-1_per_GPa": 1.6, "kinetic_energy_and_motion": "Pb 63%, Pd 31%"}, {"frequency_cm-1": 90, "symmetry": "B1g", "allowed_in": "Raman", "gruneisen_parameter": 2.5, "slope_cm-1_per_GPa": 2.4, "kinetic_energy_and_motion": "Pd 63%, Tb 37%"}, {"frequency_cm-1": 99, "symmetry": "Eu", "allowed_in": "infrared", "gruneisen_parameter": 1.9, "slope_cm-1_per_GPa": 2.1, "kinetic_energy_and_motion": "Tb 48%, Pb 32%, Pd 20%"}, {"frequency_cm-1": 100, "symmetry": "A2g", "allowed_in": "neither Raman nor infrared", "gruneisen_parameter": 2.8, "slope_cm-1_per_GPa": 3.1, "kinetic_energy_and_motion": "Pd 71%, Tb 29%"}, {"frequency_cm-1": 102, "symmetry": "B1u", "allowed_in": "neither Raman nor infrared", "gruneisen_parameter": 2.1, "slope_cm-1_per_GPa": 2.4, "kinetic_energy_and_motion": "Pd 98%"}, {"frequency_cm-1": 104, "symmetry": "Eu", "allowed_in": "infrared", "gruneisen_parameter": 2.5, "slope_cm-1_per_GPa": 2.9, "kinetic_energy_and_motion": "Pd 65%, Pb 21%"}, {"frequency_cm-1": 110, "symmetry": "Eg", "allowed_in": "Raman", "gruneisen_parameter": 2.3, "slope_cm-1_per_GPa": 2.8, "kinetic_energy_and_motion": "Pd 72%, Tb 28%"}, {"frequency_cm-1": 118, "symmetry": "Eu", "allowed_in": "infrared", "gruneisen_parameter": 2.6, "slope_cm-1_per_GPa": 3.4, "kinetic_energy_and_motion": "Tb 58%, Pd 40%"}, {"frequency_cm-1": 123, "symmetry": "A2u", "allowed_in": "infrared", "gruneisen_parameter": 2.5, "slope_cm-1_per_GPa": 3.5, "kinetic_energy_and_motion": "Pd 53%, Tb 46%"}, {"frequency_cm-1": 125, "symmetry": "B2g", "allowed_in": "Raman", "gruneisen_parameter": 1.7, "slope_cm-1_per_GPa": 2.4, "kinetic_energy_and_motion": "Tb 100%"}, {"frequency_cm-1": 162, "symmetry": "A1g", "allowed_in": "Raman", "gruneisen_parameter": 2.1, "slope_cm-1_per_GPa": 3.8, "kinetic_energy_and_motion": "Pd 88%"}, {"frequency_cm-1": 164, "symmetry": "B2g", "allowed_in": "Raman", "gruneisen_parameter": 1.7, "slope_cm-1_per_GPa": 3.0, "kinetic_energy_and_motion": "Pd 100%"}], "bulk_modulus_GPa": 91, "percent_change_of_axes_for_1_percent_of_volume": {"a": 0.3, "c": 0.39}}, "structure": {"cell": {"a": 7.827, "c": 3.659}, "sites": [["Tb", "4g", 0.1731, 0.6731, 0], ["Pd", "4h", 0.3751, 0.8751, 0.5], ["Pb", "2b", 0, 0, 0.5]], "relaxed_in": "r²SCAN", "starting_structure": "a measured one from the Crystallography Open Database"}, "ground_state": {"method": "r²SCAN", "program": "our DFT code", "energy_above_hull_meV_per_atom": 0, "magnetic_order_without_4f_moments": "none"}, "notes_on_the_results": {"notes": ["If it's really a metal, free electrons largely hide the infrared lines.", "A separate calculation of its harmonic spectrum, by frozen waves, found no imaginary mode at its own wavevectors."]}, "run_times": {"this_property": ["Our DFT code, r²SCAN relaxation in a fixed cell, 5 runs (10 atoms, 400 k-points): from 11 s (1 step) to 25 s (3 steps) on 16 vCPUs (Intel Xeon), summing to 85 s.", "Our DFT code, r²SCAN DFPT Γ-point phonons with their ground state, 3 runs (10 atoms, 400 k-points): 9.2 to 15 min each on 16 vCPUs (Intel Xeon), summing to 39 min.", "Together these used 11 vCPU-hours."]}}